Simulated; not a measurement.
{"formula": "Li2B6O9F2", "space_group": "Cc", "property": "point defect", "of": {"defect": "F on O's site", "site": ["O", "4a", 0.2514, 0.3057, 0.5701]}, "method": {"name": "r²SCAN supercell at one k-point, searched from several starting structures in PBEsol, corrected for its size, and set against HSE06's band edges", "program": "VASP 6.6.1, with our DFT code for the band edges and the permittivity, and pydefect 0.10.1 for the correction"}, "notes": ["Only the nearest neighbours are listed, so longer bonds may be left out.", "The remaining notes are on the crystal's structure and ground state.", "The gap in r²SCAN is typically 20 to 30% too narrow, by our tests."], "caution": "Some of these results are doubtful; see the notes after them.", "values": {"stable_charges": null, "transition_levels": null, "formation_energy_with_fermi_level_at_valence_band_top_eV": null, "formation_energy_with_fermi_level_in_mid_gap_eV": null}, "structure": {"cell": {"a": 4.817, "b": 16.19, "c": 10.027, "beta": 91.91}, "sites": [["Li", "4a", 0, 0.036, 0], ["Li", "4a", 0.0807, 0.2545, 0.17], ["B", "4a", -0.007, 0.0951, 0.707], ["B", "4a", 0.039, 0.3683, 0.6027], ["B", "4a", 0.2295, 0.2573, 0.4608], ["B", "4a", 0.245, 0.4663, 0.765], ["B", "4a", 0.3429, 0.1634, 0.8754], ["B", "4a", 0.4835, 0.148, 0.3419], ["O", "4a", 0.0235, 0.269, 0.3651], ["O", "4a", 0.1549, 0.4178, 0.868], ["O", "4a", 0.1813, 0.153, 0.7664], ["O", "4a", 0.192, 0.4442, 0.6355], ["O", "4a", 0.2514, 0.3057, 0.5701], ["O", "4a", 0.342, 0.1174, 0.9892], ["O", "4a", 0.3822, 0.1636, 0.2157], ["O", "4a", 0.3951, 0.4656, 0.3027], ["O", "4a", 0.4248, 0.1974, 0.4483], ["F", "4a", 0.1241, 0.054, 0.6004], ["F", "4a", 0.2654, 0.3597, 0.1516]], "relaxed_in": "r²SCAN", "starting_structure": "a calculated one from the Materials Project"}, "ground_state": {"method": "r²SCAN", "program": "our DFT code", "energy_above_hull_meV_per_atom": 0, "magnetic_order": "none"}, "notes_on_the_results": {"notes": ["Charges from +1 to −3 were calculated, in a supercell of 114 atoms whose images lie 10.9 Å apart. There, at one mean-value k-point, away from Γ, VASP relaxed 22 defect structures with PBEsol, and then, with r²SCAN, the best at each charge that the defect held. A relaxation stops, often at its first step in the second functional, once it is predicted to gain under 4 meV more in the first or 8 meV in the second, and that gain is counted. One that runs out of steps may have up to 50 meV left. The size correction (after Kumagai and Oba) uses a static permittivity of 4.5 to 4.9 by axis. Of three sites it is on the one that is lowest at a charge of +1, by 0.58 and 1.12 eV in PBEsol. Its other charges were started only there, and on another site its levels may differ. Of the nine sites that O has, only three were calculated.", "The band edges are HSE06's, by our DFT code, 8.1 eV apart. Aligned by the mean electrostatic potential, HSE06's valence-band top lies 0.85 eV below r²SCAN's, and its conduction-band bottom 0.34 eV above r²SCAN's, whose gap is 6.93 eV with the supercell's settings. Unless it is said below, a deep level stays put while those edges move, so its depth changes by that edge's shift.", "The defect's levels aren't settled, since at a charge of −3 the whole cell rearranged. Started from the same rearrangement, the perfect supercell gains nothing that matters in PBEsol, so the rearrangement is the defect's own, and reaches too far for this cell.", "The study goes on without counting those runs of the defect, so none of the numbers below is settled. As the Fermi level rises through the gap, the defect's charge goes from +1 to −1, then −3. (+1/−1) lies 5.41 eV above the valence-band top and 2.71 eV below the conduction-band bottom. It takes more than one electron at once (negative U), and there the charge 0 lies 0.59 eV higher. (−1/−3) lies 7.36 eV above the valence-band top and 0.75 eV below the conduction-band bottom. It takes more than one electron at once (negative U), and there the charge −2 lies 0.28 eV higher. A missing state could only deepen the donor level.", "At a charge of +1, it has 1 B at 1.37 Å and 1 Li at 2.03 Å, where O had 2 B at 1.35 to 1.48 Å and 1 Li at 2.09 Å (of which 1 B is now 2.48 Å away), and lies 0.4 Å off the site, and one Li atom has moved 0.8 Å away from the defect's site. At a charge of −1, it has 1 B at 1.43 Å and 1 Li at 2.01 Å, where O had 2 B at 1.35 to 1.48 Å and 1 Li at 2.09 Å (of which 1 B is now 2.68 Å away), and lies 0.8 Å off the site, and one O atom has moved 1.6 Å off its site. At a charge of −3, it has 1 B at 1.50 Å and 1 Li at 1.89 Å, where O had 2 B at 1.35 to 1.48 Å and 1 Li at 2.09 Å (of which 1 B is now 2.38 Å away), and lies 0.4 Å off the site, and one B atom has moved 1.4 Å off its site.", "Formation energy, not settled: 0.64 eV with the Fermi level in mid-gap (−3.42 eV at the valence-band top and −2.23 eV at the conduction-band bottom), under the conditions of growth that favour the defect most, with chemical potentials, counted from the elements at 0 K, of −4.20 eV for F and −4.12 eV for O, in equilibrium with solid LiB₆O₉F from the Materials Project, solid B₆O from the Materials Project and solid Li₂B₃O₄F₃ from the Materials Project. Under the conditions that favour it least, it costs 1.58 eV more. Where the energy is below zero, the defect would form until it had moved the Fermi level.", "At a charge of −3 the defect can capture a hole from the valence-band top, which frees 7.08 eV. Its luminescence isn't settled, since its levels aren't, so these numbers are only for information. The atoms then rearrange, by 15.7 amu^½ Å in mass-weighted distance, and give 2.51 eV to phonons, so the emission peaks at 4.57 eV. Of that relaxation, 0.17 eV is the correction for the cell's size, mostly for the ions' polarisation beyond it. The motion and its forces are only those within the cell. An atom moves by 1.5 Å or more, so that distance is too long if a like site lies nearer. By the forces that set off that motion, the phonons' mean energy is 73 meV, and so the Huang–Rhys factor is 34. That makes the band 1.01 eV wide at half its height in the cold, and 1.07 eV at 300 K. The two states' parabolas cross 2.1 eV up, which is the classical barrier to capture without light. Any error in HSE06's gap passes into these energies. This capture is at the level (−2/−3), 7.08 eV above the valence-band top and 1.03 eV below the conduction-band bottom. That isn't among the levels above, since the state at a charge of −2 misses being stable by 0.28 eV where it comes nearest. In that state, with one unpaired electron and 70% of the atoms' spin on two B, it has 1 B at 1.42 Å and 1 Li at 2.03 Å, where O had 2 B at 1.35 to 1.48 Å and 1 Li at 2.09 Å (of which 1 B is now 2.74 Å away), and lies 0.8 Å off the site, and one O atom has moved 1.6 Å off its site.", "At a charge of −3 at least one starting structure didn't settle, or rearranged the whole cell, and is left out.", "These further numbers aren't settled. Another state at a charge of −3 isn't counted, since the whole cell rearranged. If it is counted, then by r²SCAN's own states, at +1, 0, −1, −2 and −3, (−1/−3) lies 0.93 eV below the conduction-band bottom."], "on_the_method": {"known_error": "This sort of defect wasn't checked systematically, but donors' levels deeper than 0.1 eV were 0.4 eV from measured ones on average, and anion vacancies' 0.6 eV; formation energies were 0.5 eV off for Schottky and Frenkel pairs, nearly all in halides, and a like calculation of neutral oxygen vacancies was 0.8 eV off."}}, "run_times": {"this_property": ["Our DFT code, r²SCAN single point (38 atoms, 30 k-points): 26 s on 4 vCPUs (Intel Xeon).", "Our DFT code, HSE06 single point with band energies (38 atoms, 20 k-points, bands at 1 k-point): 94 s on 16 vCPUs (AMD EPYC).", "Our DFT code, r²SCAN single point with band energies (38 atoms, 48 k-points, bands at 4 k-points): 9 s on 16 vCPUs (AMD EPYC).", "Our DFT code, r²SCAN DFPT Γ-point phonons, permittivity and Born charges with their ground state (38 atoms, 30 k-points, further k-points of its own for the field's response): 99 s on 16 vCPUs (AMD EPYC).", "pydefect, finite-size charge corrections, 26 runs: 2 to 3 s each on 4 vCPUs, summing to 59 s.", "Its runs, timed or not, include those on the perfect crystal, and any on an element, but not those behind its hull of competing phases."]}}